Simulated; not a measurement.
{"series": "Ti on C in 3C-SiC", "what_changes": "the dopant's concentration, and with it the shape of its ordered array", "about": "These values are gathered from the members' own records, and the series may have further members that aren't given here. A pair of members is compared in the methods that have both. The methods disagree on it if two put it in opposite orders, each by more than any stated margin, and it's otherwise too close to tell if one is within that margin. Signs are counted likewise. A percentage is null where the mean size is within the margin. Agreement between methods doesn't show that they're right.", "quantities": [{"quantity": "free electrons for each dopant, with holes negative", "methods_and_checks": ["Plane-wave PAW calculations in VASP 6.6.1 (our patched build) of ordered supercells with the undoped lattice, on r²SCAN's structures (with rVV10 in a layered host), with no spin–orbit coupling. Our own script unfolds their bands onto the host's."], "members": [{"member": "1.56% of the C sites (7.6×10²⁰ cm⁻³)", "note": "It lowers its site's symmetry to the point group 3m. In HSE06, TASK and LAK a band edge isn't well defined. In r²SCAN other states lie between the host's edges, so the cell's own gap is narrower.", "HSE06": 0.0, "r²SCAN": 0.0, "TASK": 0.0, "LAK": 0.0}, {"member": "3.12% of the C sites (1.5×10²¹ cm⁻³)", "note": "It lowers its site's symmetry to the point group 3m. In HSE06, r²SCAN, TASK and LAK a band edge isn't well defined.", "HSE06": 0.0, "r²SCAN": 0.0, "TASK": 0.0, "LAK": 0.0}, {"member": "6.25% of the C sites (3.0×10²¹ cm⁻³)", "note": "It lowers its site's symmetry to the point group 3m. In HSE06, r²SCAN, TASK and LAK a band edge isn't well defined.", "HSE06": 0.0, "r²SCAN": 0.0, "TASK": 0.0, "LAK": 0.0}], "agreement": {"margin": 0.15, "all methods": {"on_each_member's_sign": {"agree": 0, "disagree": 0, "too_close_to_tell": 3}, "on_each_pair's_order": {"agree": 0, "disagree": 0, "too_close_to_tell": 3}}, "r²SCAN against HSE06": {"on_each_member's_sign": {"agree": 0, "disagree": 0, "too_close_to_tell": 3}, "on_each_pair's_order": {"agree": 0, "disagree": 0, "too_close_to_tell": 3}, "mean_difference": 0.0, "mean_absolute_difference_as_percent_of_the_mean_size": null, "mean_absolute_difference_in_changes_between_members_as_percent_of_their_mean_size": null}, "TASK against HSE06": {"on_each_member's_sign": {"agree": 0, "disagree": 0, "too_close_to_tell": 3}, "on_each_pair's_order": {"agree": 0, "disagree": 0, "too_close_to_tell": 3}, "mean_difference": 0.0, "mean_absolute_difference_as_percent_of_the_mean_size": null, "mean_absolute_difference_in_changes_between_members_as_percent_of_their_mean_size": null}, "LAK against HSE06": {"on_each_member's_sign": {"agree": 0, "disagree": 0, "too_close_to_tell": 3}, "on_each_pair's_order": {"agree": 0, "disagree": 0, "too_close_to_tell": 3}, "mean_difference": 0.0, "mean_absolute_difference_as_percent_of_the_mean_size": null, "mean_absolute_difference_in_changes_between_members_as_percent_of_their_mean_size": null}}}, {"quantity": "the gap between the cell's own filled and empty bands, at the undoped lattice, in eV", "methods_and_checks": ["Plane-wave PAW calculations in VASP 6.6.1 (our patched build) of ordered supercells with the undoped lattice, on r²SCAN's structures (with rVV10 in a layered host), with no spin–orbit coupling. Our own script unfolds their bands onto the host's. It's over the k-points that were run, and counts the dopant's own bands. It's negative where they overlap, and isn't given where the carriers are clearly free or a band is partly filled."], "members": [{"member": "1.56% of the C sites (7.6×10²⁰ cm⁻³)", "note": "It lowers its site's symmetry to the point group 3m. In HSE06, TASK and LAK a band edge isn't well defined. In r²SCAN other states lie between the host's edges, so the cell's own gap is narrower.", "HSE06": 0.412, "r²SCAN": 0.097, "TASK": 0.177, "LAK": 0.297}, {"member": "3.12% of the C sites (1.5×10²¹ cm⁻³)", "note": "It lowers its site's symmetry to the point group 3m. In HSE06, r²SCAN, TASK and LAK a band edge isn't well defined.", "HSE06": 0.541, "r²SCAN": 0.164, "TASK": 0.243, "LAK": 0.349}, {"member": "6.25% of the C sites (3.0×10²¹ cm⁻³)", "note": "It lowers its site's symmetry to the point group 3m. In HSE06, r²SCAN, TASK and LAK a band edge isn't well defined.", "HSE06": 0.55, "r²SCAN": 0.208, "TASK": 0.274, "LAK": 0.358}], "agreement": {"margin": 0.01, "all methods": {"on_each_member's_sign": {"agree": 3, "disagree": 0}, "on_each_pair's_order": {"agree": 2, "disagree": 0, "too_close_to_tell": 1}}, "r²SCAN against HSE06": {"on_each_member's_sign": {"agree": 3, "disagree": 0}, "on_each_pair's_order": {"agree": 2, "disagree": 0, "too_close_to_tell": 1}, "mean_difference": -0.345, "mean_absolute_difference_as_percent_of_the_mean_size": 68.8, "mean_absolute_difference_in_changes_between_members_as_percent_of_their_mean_size": 44.9}, "TASK against HSE06": {"on_each_member's_sign": {"agree": 3, "disagree": 0}, "on_each_pair's_order": {"agree": 2, "disagree": 0, "too_close_to_tell": 1}, "mean_difference": -0.27, "mean_absolute_difference_as_percent_of_the_mean_size": 53.8, "mean_absolute_difference_in_changes_between_members_as_percent_of_their_mean_size": 45.7}, "LAK against HSE06": {"on_each_member's_sign": {"agree": 3, "disagree": 0}, "on_each_pair's_order": {"agree": 2, "disagree": 0, "too_close_to_tell": 1}, "mean_difference": -0.166, "mean_absolute_difference_as_percent_of_the_mean_size": 33.2, "mean_absolute_difference_in_changes_between_members_as_percent_of_their_mean_size": 55.8}}}, {"quantity": "the lattice's mean linear strain over the dopants' density, in Å³", "methods_and_checks": ["r²SCAN in VASP 6.6.1 (our patched build): the stress of an ordered supercell, relaxed at the undoped lattice, over the host's stiffness. Against measured lattices, for 17 dopants in Si, Ge, diamond, GaAs, GaSb and two oxides, the median error in the strain over the dopants' density was 0.25 Å³, or 9%, with every sign right, which passed our check. In those oxides, Nb's in SrTiO₃ was 1% too large, and Sn's in In₂O₃ 37% too small. It has no layered host."], "members": [{"member": "1.56% of the C sites (7.6×10²⁰ cm⁻³)", "note": "It lowers its site's symmetry to the point group 3m. In HSE06, TASK and LAK a band edge isn't well defined. In r²SCAN other states lie between the host's edges, so the cell's own gap is narrower.", "r²SCAN": 4.2}, {"member": "3.12% of the C sites (1.5×10²¹ cm⁻³)", "note": "It lowers its site's symmetry to the point group 3m. In HSE06, r²SCAN, TASK and LAK a band edge isn't well defined.", "r²SCAN": 4.31}, {"member": "6.25% of the C sites (3.0×10²¹ cm⁻³)", "note": "It lowers its site's symmetry to the point group 3m. In HSE06, r²SCAN, TASK and LAK a band edge isn't well defined.", "r²SCAN": 4.48}]}]}